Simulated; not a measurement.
{"formula": "Al2GeO4F2", "space_group": "Pnma", "property": "Seebeck coefficient against doping and temperature", "of": {"carriers": "holes"}, "method": {"name": "Boltzmann equation at a constant relaxation time, on r²SCAN's bands with spin–orbit coupling", "program": "The DFT code and BoltzTraP2 26.3.1", "known_error": "In our only tests with gaps over 1 eV in r²SCAN, on three oxides and TiCoSb, whose gaps reach 2.2 eV, it fell short of all 14 measured coefficients, typically by a third. Our checks add no k-points between the lines that a note describes, so a value can occasionally be off by several times what they show, above all where many bands cross near an edge, as in a supercell."}, "notes": ["Each mass is that of one parabolic band with as many holes and the same conductivity or Seebeck coefficient.", "The values without an axis are for grains of all orientations side by side.", "While one sign of carrier conducts, the coefficient depends on how the relaxation time changes with energy, and not on its length. The second set of values has scattering in proportion to the density of states, which in doped crystals missed measurements by more, nearly always falling short, and sometimes had the wrong sign.", "Doping only moves the Fermi level in the static crystal's bands, which is crude at 10²¹ per cm³. Phonon drag and polarons are left out, and whether the crystal can be so doped or so heated isn't calculated.", "The remaining notes are on the crystal's structure and ground state.", "The gap in r²SCAN is typically 20 to 30% too narrow, by our tests."], "caution": "Some of these results are doubtful; see the notes after them.", "values": {"net_doping_per_cm3": [1e+18, 1e+19, 1e+20, 1e+21], "seebeck_coefficient_microvolt_per_K": {"300 K": [625, 427, 235, 83], "600 K": [718, 520, 323, 143], "900 K": [769, 571, 373, 184]}, "seebeck_coefficient_with_scattering_by_density_of_states_microvolt_per_K": {"300 K": [572, 374, 184, 36], "600 K": [656, 458, 262, 82], "900 K": [708, 509, 312, 122]}, "seebeck_coefficient_by_axis_microvolt_per_K": {"a": {"300 K": [638, 440, 247, 88], "600 K": [727, 529, 332, 149], "900 K": [777, 578, 381, 190]}, "b": {"300 K": [632, 434, 242, 84], "600 K": [724, 526, 329, 148], "900 K": [780, 581, 384, 196]}, "c": {"300 K": [619, 421, 229, 80], "600 K": [713, 514, 318, 139], "900 K": [763, 564, 367, 177]}}, "conductivity_over_relaxation_time_1e18_per_ohm_m_s": {"300 K": [0.011, 0.11, 1.1, 9.3], "600 K": [0.0091, 0.091, 0.89, 7.7], "900 K": [0.007, 0.07, 0.69, 6.1]}, "conductivity_over_relaxation_time_by_axis_1e18_per_ohm_m_s": {"a": {"300 K": [0.0054, 0.054, 0.54, 5.1], "600 K": [0.0048, 0.048, 0.48, 4.3], "900 K": [0.0039, 0.039, 0.38, 3.5]}, "b": {"300 K": [0.007, 0.07, 0.7, 6.3], "600 K": [0.006, 0.06, 0.59, 5.2], "900 K": [0.0048, 0.048, 0.48, 4.3]}, "c": {"300 K": [0.021, 0.21, 2.1, 16], "600 K": [0.017, 0.16, 1.6, 14], "900 K": [0.012, 0.12, 1.2, 11]}}, "fermi_level_below_the_valence_band_top_eV": {"300 K": [-0.12, -0.06, 0.0, 0.11], "600 K": [-0.31, -0.19, -0.07, 0.08], "900 K": [-0.52, -0.35, -0.17, 0.03]}, "conductivity_mass_in_electron_masses": {"300 K": [2.5, 2.5, 2.6, 3.0], "600 K": [3.1, 3.1, 3.2, 3.7], "900 K": [4.0, 4.0, 4.1, 4.6]}, "seebeck_mass_in_electron_masses": {"300 K": [2.8, 2.8, 2.8, 2.9], "600 K": [2.8, 2.8, 2.8, 2.9], "900 K": [2.8, 2.8, 2.8, 2.8]}, "highest_power_factor_over_relaxation_time_1e10_W_per_m_K2_s": {"300 K": 7.5, "600 K": 16, "900 K": 21}, "doping_at_that_power_factor_per_cm3": {"300 K": 4e+20, "600 K": 7e+20, "900 K": 1e+21}, "seebeck_coefficient_at_that_power_factor_microvolt_per_K": {"300 K": 140, "600 K": 165, "900 K": 184}, "gap_of_these_bands_eV": 5.23}, "structure": {"cell": {"a": 8.988, "b": 8.529, "c": 4.758}, "sites": [["Al", "8d", 0.131, 0.082, 0.093], ["Ge", "4c", 0.4399, 0.25, 0.9003], ["O", "4c", 0.0345, 0.25, 0.2786], ["O", "4c", 0.2462, 0.25, 0.9563], ["O", "8d", 0.0088, 0.5838, 0.2063], ["F", "8d", 0.249, 0.5534, 0.8959]], "relaxed_in": "r²SCAN", "starting_structure": "a measured one from the Crystallography Open Database"}, "ground_state": {"method": "r²SCAN", "program": "dft", "energy_above_hull_meV_per_atom": 0, "magnetic_order": "none"}, "notes_on_the_results": {"notes": ["The bands have a gap of 5.23 eV, against a gap of 5.23 eV without spin–orbit coupling.", "Within 0.3 eV of their top, the valence bands have maxima at Γ (one valley), at the zone-boundary point k = (0.5, 0, 0) (one valley, 0.09 eV lower) and at the zone-boundary point k = (0.5, 0.5, 0) (one valley, shared by 2 bands, 0.23 eV lower). Here k is in the reciprocal axes of the conventional cell. Valleys with a barrier of under 15 meV between them count as one. Where two bands cross, the interpolation can make the crossing look like a valley.", "The sums count the calculated bands' states within 1.2 eV of the band edges, with BoltzTraP2's limit on the Fermi function's argument (fd._FD_XMAX) set to 60. For the second set, our script finds the mean squared velocity at each energy in bins of 0.005 meV, on up to eight randomly shifted k-meshes.", "BoltzTraP2 interpolated the bands from 274 k-points that symmetry leaves distinct, and misses further points near the edges by about 1 meV. The crystal's lattice planes lie up to 9.0 Å apart, so each k-point near a band edge was put on a line of 12 across the zone, at right angles to those planes. As a check, the sums were repeated with lines of half as many, and with a Fourier series that is smoother from one line to the next, each time with other random shifts. That changes the given tables of Seebeck coefficients and conductivities by 4% or less, with a coefficient's size taken as at least 86 μV/K and at most 500.", "The highest power factor is sought among the dopings of 10¹⁷ to 10²¹ per cm³ that give the coefficient the carriers' own sign, and leave the Fermi level within 0.5 eV of the gap. At 900 K it is still rising at one of those limits."]}, "run_times": {"this_property": ["r²SCAN+SOC single point with band energies, 3 runs (36 atoms, 24 k-points): from 28 s (bands at 29 k-points) to 63 s (bands at 74 k-points) on 16 vCPUs (AMD EPYC), summing to 2.1 min.", "r²SCAN+SOC single point with band energies (36 atoms, 24 k-points, bands at 173 k-points): 4.8 min on 16 vCPUs (Intel Xeon).", "BoltzTraP2, band interpolation and Boltzmann transport, 3 runs (36 atoms, 16 bands): from 20 s (274 irreducible k-points) to 21 s (190 irreducible k-points) on 4 vCPUs (Intel Xeon), summing to 61 s.", "BoltzTraP2, band interpolation and search for valleys (36 atoms, 16 bands, 107 irreducible k-points): 3 s on 4 vCPUs (AMD EPYC).", "Together these used 1.9 vCPU-hours."]}}